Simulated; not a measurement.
{"formula": "Ca2PdSb", "space_group": "P2_1/m", "property": "orbital make-up of the electronic states", "method": {"name": "r²SCAN+rVV10, with Löwdin's projections of the states", "program": "our DFT code", "known_error": "In our tests on 61 crystals, our DFT code and VASP agreed within 0.05 eV on a centre and 1 point on a share nine times in ten, but another choice of orbitals often changes a share by 10 to 60% of itself, and typically moves a centre by 0.1 eV, or by 0.3 for an early metal's d and 0.7 for a metal's p."}, "notes": ["Our DFT code projects the states on free atoms' orbitals, made orthogonal by Löwdin's method, and our own script averages over energy, so counts and shares are approximate.", "A shell's centre is the mean energy of the middle 80% of its filled states, over all its element's atoms, and its marks are the means around their 10% and 90% points. Its count includes its share of the bonds, so a formally empty shell has one too.", "Energies are from the Fermi level, and states are counted down to −12 eV, or −17 for Sb 5s and Sb 5p. A shell may have gaps between its marks, so its centre is a mean and needn't be a level. Weight in a distant band can pull a mark far out, and the centre too.", "Densities of states are of both spins, and are converged to about 5%, except beside narrow peaks and in dips. Those at the Fermi level are averaged over about 0.1 eV, so beside a steep edge they take in its tail.", "The rest of the states lies in shells that aren't named, such as most elements' outer s, or in no orbital, as between the atoms. Most metals' empty p shells aren't projected on, so their neighbours' counts and shares take in part of that weight.", "The empty d shell of Ca is projected on for the shares, and not for the counts.", "The d shell of Ca is wide enough to take in part of the neighbours' states, so its weight at the Fermi level can be too high.", "These states are calculated without spin–orbit coupling, which would split Sb 5p."], "caution": "The crystal's structure or ground state is in some doubt; see the notes after the results.", "structure": {"cell": {"a": 5.947, "b": 4.597, "c": 8.222, "beta": 110.08}, "sites": [["Ca", "2e", 0.1908, 0.25, 0.4206], ["Ca", "2e", 0.7265, 0.25, 0.9342], ["Pd", "2e", 0.1662, 0.25, 0.7862], ["Sb", "2e", 0.6324, 0.25, 0.289]], "relaxed_in": "r²SCAN+rVV10", "starting_structure": "a calculated one from the Alexandria database"}, "values": {"filled_shells": {"Pd 4d": {"electrons_per_atom": 9.7, "centre_eV": -2.64, "lower_mark_eV": -3.6, "upper_mark_eV": -1.5}, "Sb 5s": {"electrons_per_atom": 1.7, "centre_eV": -9.5, "lower_mark_eV": -9.8, "upper_mark_eV": -6.2}, "Sb 5p": {"electrons_per_atom": 4.6, "centre_eV": -2.5, "lower_mark_eV": -4.1, "upper_mark_eV": -0.6}}, "states_at_the_fermi_level_per_eV_per_atom": 0.53, "mean_states_per_eV_per_atom_in_ranges_from_the_fermi_level": {"−1.5 to 0 eV": 0.6, "−0.3 to 0 eV": 0.54, "0 to 0.3 eV": 0.49, "0 to 1.5 eV": 0.37}, "shares_at_the_fermi_level_percent": {"Ca 3d": 35, "Sb 5p": 24, "Pd 4d": 6, "Sb 5s": 1, "the rest": 34}, "states_at_the_fermi_level_per_eV_per_atom_of_its_element": {"Ca 3d": 0.37, "Pd 4d": 0.13, "Sb 5s": 0.031, "Sb 5p": 0.51}}, "ground_state": {"method": "r²SCAN+rVV10", "program": "our DFT code", "energy_above_hull_meV_per_atom": 126, "magnetic_order": "ferromagnetic", "kind_of_order_is_decided_in_this_method": false}, "notes_on_the_results": {"notes": ["Within 1.5 eV of the Fermi level the density of states, per eV and atom and averaged over about 0.1 eV, is highest (1.04) at −1.20 eV. It stays above half of that from −1.43 to −0.93 eV. Within 1.5 eV of the Fermi level it is lowest (0.11) at +0.80 eV.", "The remaining notes are on the crystal's structure and ground state.", "The magnetic order is undecided, since no order with opposed spins was tried. DFT often gives a metal weak moments that the real one lacks, so this one's may not be real."]}, "run_times": {"this_property": ["Our DFT code, r²SCAN+rVV10 single point with density of states, 4 runs (8 atoms, 1,512-point k-mesh for the density of states, spin-polarised): from 56 s (280 k-points) to 3.8 min (840 k-points) on 16 vCPUs, summing to 7.9 min.", "Of these, the runs added for the analysis of the shells (methods run: r²SCAN+rVV10) used 86 vCPU-minutes.", "Of these, the runs added for the analysis of the Fermi level (methods run: r²SCAN+rVV10) used 40 vCPU-minutes.", "A calculation may also rest on runs that weren't added for it."]}}